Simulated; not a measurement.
{"formula": "Zr6Pt7Al16", "space_group": "Fm-3m", "property": "Raman spectrum", "method": {"name": "harmonic modes at Γ, from force constants by perturbation theory in r²SCAN", "program": "The DFT code, with our own scripts for the modes and their symmetries", "known_error": "In our tests on 8 metals, half of 23 measured Raman lines were met within 2.1%, but three were 13 to 15% off."}, "notes": ["The lines' areas aren't calculated.", "The k-points can move a metal's low modes far: in our tests a denser mesh raised one by half in one metal, and made a large imaginary one real in another.", "The values leave out spin–orbit coupling."], "caution": "Some of these results are doubtful; see the notes after them.", "values": {"lines_allowed_by_symmetry": 11, "strongest_line_cm-1": null, "strongest_line_percent_of_area": null, "strongest_line_efficiency_1e-9_per_cm_per_sr": null, "total_efficiency_1e-9_per_cm_per_sr": null, "lines": [{"frequency_cm-1": 73, "symmetry": "Eg", "kinetic_energy_and_motion": "Zr 99%"}, {"frequency_cm-1": 144, "symmetry": "T2g", "kinetic_energy_and_motion": "Zr 76%, Al 24%"}, {"frequency_cm-1": 158, "symmetry": "A1g", "kinetic_energy_and_motion": "Zr 96%"}, {"frequency_cm-1": 252, "symmetry": "T2g", "kinetic_energy_and_motion": "Al 92%"}, {"frequency_cm-1": 259, "symmetry": "Eg", "kinetic_energy_and_motion": "Al 99%"}, {"frequency_cm-1": 262, "symmetry": "A1g", "kinetic_energy_and_motion": "Al 96%"}, {"frequency_cm-1": 273, "symmetry": "T2g", "kinetic_energy_and_motion": "Al 95%"}, {"frequency_cm-1": 285, "symmetry": "T2g", "kinetic_energy_and_motion": "Al 89%"}, {"frequency_cm-1": 385, "symmetry": "A1g", "kinetic_energy_and_motion": "Al 100%"}, {"frequency_cm-1": 401, "symmetry": "T2g", "kinetic_energy_and_motion": "Al 99%"}, {"frequency_cm-1": 405, "symmetry": "Eg", "kinetic_energy_and_motion": "Al 100%"}], "optical_modes_by_where_symmetry_allows_them": {"Raman": "3A1g + 3Eg + 5T2g", "infrared": "9T1u", "neither Raman nor infrared": "3A2u + 3Eu + 3T1g + 5T2u"}}, "structure": {"cell": {"a": 12.353}, "sites": [["Zr", "24e", 0.3137, 0, 0], ["Pt", "4a", 0, 0, 0], ["Pt", "24d", 0, 0.25, 0.25], ["Al", "32f", 0.1202, 0.1202, 0.1202], ["Al", "32f", 0.3341, 0.3341, 0.3341]], "relaxed_in": "r²SCAN", "starting_structure": "a calculated one from the Materials Project"}, "ground_state": {"method": "r²SCAN", "program": "dft", "energy_above_hull_meV_per_atom": 0, "magnetic_order": "none"}, "notes_on_the_results": {"notes": ["In r²SCAN the crystal has no gap, so any laser would be in resonance.", "A separate calculation of its harmonic spectrum, by frozen waves, found no imaginary mode at its own wavevectors."]}, "run_times": {"this_property": ["r²SCAN DFPT Γ-point phonons with their ground state (29 atoms, 6×6×6 k-mesh): 53 min on 16 vCPUs (AMD EPYC)."]}}